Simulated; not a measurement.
{"formula": "BiMn2O5", "space_group": "Pbam", "property": "relaxed structure and ground state", "method": {"name": "optB88-vdW", "program": "VASP 6.6.1", "in_general": "The crystal is relaxed with density functional theory in VASP, a plane-wave PAW code, using optB88-vdW, a nonlocal van der Waals functional, with spin. DFT starts from a learned potential's guess (PET-MAD or PET-OMat) where that lies near the starting structure, and from the starting structure too where the guess goes far. A few collinear magnetic orders are tried wherever a moment survives, and the relaxation keeps the starting symmetry unless such an order lowers it. All this is at 0 K, for perfectly ordered crystals, without zero-point energy, spin–orbit coupling or a Hubbard U. VASP gives the energies, forces and stresses, and our own optimiser moves the atoms and the cell, with the stress corrected for the finite cutoff.", "caveats": ["Spin–orbit coupling, which is left out, may narrow or close this gap. In our tests on 266 insulators with bismuth, pooled over methods from PBE and r²SCAN to hybrids and G₀W₀, it took 0.45 eV off the gap in the median, and up to 1.7.", "This functional's exchange is a GGA's, which makes a magnetic insulator's gap far too narrow, or closes it. In our test rev-vdW-DF2 gave NiCl₂ 1.0 eV, where HSE06 gave 4.2."]}, "notes": ["This functional's exchange is a GGA's, which makes a magnetic insulator's gap far too narrow, or closes it. In our test rev-vdW-DF2 gave NiCl₂ 1.0 eV, where HSE06 gave 4.2."], "structure": {"cell": {"a": 7.518, "b": 8.614, "c": 5.751}, "sites": [["Bi", "4g", 0.152, 0.3311, 0], ["Mn", "4e", 0, 0, 0.2604], ["Mn", "4h", 0.098, 0.6474, 0.5], ["O", "4f", 0, 0.5, 0.2851], ["O", "4g", 0.1555, 0.0535, 0], ["O", "4h", 0.149, 0.0708, 0.5], ["O", "8i", 0.1082, 0.7974, 0.255]], "relaxed_in": "optB88-vdW", "starting_structure": "a measured one from the Crystallography Open Database", "before_relaxation": {"space_group": "Pbam", "cell": {"a": 7.54, "b": 8.534, "c": 5.766}, "sites": [["Bi", "4g", 0.1597, 0.3357, 0], ["Mn", "4e", 0, 0, 0.262], ["Mn", "4h", 0.093, 0.646, 0.5], ["O", "4f", 0, 0.5, 0.281], ["O", "4g", 0.147, 0.075, 0], ["O", "4h", 0.147, 0.082, 0.5], ["O", "8i", 0.114, 0.824, 0.25]]}}, "values": {"volume_Å3_per_atom": 11.64, "density_g_per_cm3": 7.11, "formation_energy_eV_per_atom": -1.84, "band_gap_eV": 0.79, "least_direct_gap_eV": 0.81, "magnetic_order": "antiferromagnetic", "net_spin_moment_μB_per_formula_unit": 0.0, "largest_atomic_spin_moment_μB": 2.98}, "measured": ["Measured at an unlisted temperature: a = 7.540 Å, b = 8.534 Å and c = 5.766 Å (Niizeki and Wachi, Zeitschrift für Kristallographie 127, 173, 1968; COD 9008146). The relaxed volume is 0.4% larger. In the measured cell, the relaxed fractional coordinates put every atom within 0.24 Å of its measured place. One Mn atom's 5 nearest O in the measured crystal lie at a mean of 2.01 Å, and in the relaxed one the same atoms lie at a mean of 1.94 Å. Either the calculation or the measurement may be at fault, since published coordinates are often much less sure than the cell."], "notes_on_the_results": {"notes": ["Relaxed BiMn₂O₅: space group Pbam, 32 atoms in the primitive cell, 11.64 Å³ per atom, 7.11 g/cm³", "Neighbours: Bi has 8 O at 2.34 to 2.68 Å. Mn1 has 6 O (2 at 1.88, 2 at 1.93 and 2 at 1.96 Å) [MnO₆ octahedron, angles 80 to 97°]. Mn2 has 5 O (2 at 1.91, 2 at 1.92 and 1 at 2.01 Å) [MnO₅ square pyramid]. O1 and O2 have 2 Mn at 1.92 to 1.96 Å (100° apart) and 2 Bi at 2.39 to 2.47 Å. O3 has 3 Mn (2 at 1.88 and 1 at 2.01 Å). O4 has 2 Mn at 1.91 and 1.93 Å (126° apart) and 2 Bi at 2.34 and 2.68 Å. The shortest Mn–Mn distance is 2.76 Å, Bi–Mn 3.35 Å and Bi–Bi 3.70 Å.", "DFT ends in this structure both from the starting structure and from a learned potential's guess.", "Formation energy: −1.840 eV per atom, from rhombohedral Bi (space group R-3m), antiferromagnetic γ-Mn (space group I4/mmm, not its usual form) and O₂ molecules.", "Magnetism: antiferromagnetic, with no net moment. Spins are parallel out to 2.76 Å, and opposed in all of the Mn2–Mn2 pairs at 2.94 Å and in all of the Mn1–Mn1 pairs at 3.00 Å. The moments within atomic spheres, whose radii are about 0.4 of each atom's shortest bond and so grow with it, are Mn1 ±2.23; Mn2 ±2.98 and ±2.94 μB.", "This is the lowest state found from 33 collinear starts. On the structure relaxed from parallel spins, rougher runs with fewer k-points give the states these energies in meV per Mn, by the share of pairs that are opposed: this order (none of Mn1–Mn1 at 2.80 Å, all of Mn2–Mn2 at 2.94 Å, all of Mn1–Mn1 at 3.00 Å, all of Mn1–Mn2 at 3.61 Å and half of Mn2–Mn2 at 4.15 Å), −60; none of Mn1–Mn1 at 2.80 Å, all of Mn2–Mn2 at 2.94 Å, none of Mn1–Mn1 at 3.00 Å, all of Mn1–Mn2 at 3.61 Å and half of Mn2–Mn2 at 4.15 Å, −57; all of Mn1–Mn1 at 2.80 Å, all of Mn2–Mn2 at 2.94 Å, none of Mn1–Mn1 at 3.00 Å, half of Mn1–Mn2 at 3.61 Å and none of Mn2–Mn2 at 4.15 Å, −49; parallel, 0. With each relaxed and with the full k-points, this state lies 72 meV per Mn below parallel spins. The list leaves out further states, from −48 up.", "Band gap (optB88-vdW): 0.79 eV, indirect. The least direct gap is 0.81 eV. That is in the zone of the magnetic cell, which is twice as large as the crystal's primitive cell and folds its bands. Spin–orbit coupling, which is left out, may narrow or close this gap. In our tests on 266 insulators with bismuth, pooled over methods from PBE and r²SCAN to hybrids and G₀W₀, it took 0.45 eV off the gap in the median, and up to 1.7."]}, "run_times": {"this_calculation": ["The learned potential PET-OMat, first guess at the structure, which DFT may not use (32 atoms): 13 s on 4 vCPUs (AMD EPYC).", "VASP, optB88-vdW single point, 42 runs (spin-polarised): from 2.4 min (32 atoms, 24 k-points, light settings) to 45 min (64 atoms, 36 k-points) on 32 vCPUs, summing to 6.5 h.", "The learned potential PET-OMat, finite-difference Hessian to precondition DFT's relaxation, 7 runs: from 16 s (32 atoms) to 22 s (64 atoms) on 4 vCPUs (AMD EPYC), summing to 2.2 min.", "VASP, optB88-vdW relaxation, 7 runs (spin-polarised): from 17 min (32 atoms, 24 k-points, 5 steps) to 94 min (64 atoms, 16 k-points, 4 steps) on 32 vCPUs, summing to 6.0 h.", "VASP, optB88-vdW single point with band energies (64 atoms, 36 k-points, bands at 69 k-points, spin-polarised): 5.4 h on 32 vCPUs (AMD EPYC).", "Together these used 571 vCPU-hours."]}}